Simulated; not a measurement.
{"formula": "BaZrO3", "space_group": "Pm-3m", "property": "the optical frequencies, with the atoms that move in each", "method": {"name": "lattice dynamics at Γ, starting from the crystal as relaxed in LAK", "program": "VASP 6.6.1", "run_in": "LAK", "as_run": ["VASP calculated the vibrations at Γ from displacements in LAK, for the relaxed crystal."], "in_general": "The harmonic frequencies at the zone centre of the primitive cell are calculated in the ground state's own method and magnetic order, for a metal or an insulator. They leave out the longitudinal shift, anharmonicity and the rest of the zone, so they can't show that a crystal is stable. Against 15 or more crystals' measurements, r²SCAN's and HSE06's highest frequency was typically 2 or 3% off, more if soft. Our DFT code gives the force constants, or VASP the forces on displaced atoms, from which our own scripts take them. The scripts impose the crystal's symmetry and the acoustic sum rule, and find the modes."}, "notes": ["VASP calculated the vibrations at Γ from displacements in LAK, for the relaxed crystal."], "structure": {"cell": {"a": 4.24}, "sites": [["Ba", "1a", 0, 0, 0], ["Zr", "1b", 0.5, 0.5, 0.5], ["O", "3c", 0, 0.5, 0.5]], "relaxed_in": "LAK", "starting_structure": "a measured one from the Crystallography Open Database"}, "values": {"lowest_optical_vibration_at_Γ_in_cm⁻¹": 107, "highest_vibration_at_Γ_without_the_longitudinal_shift_in_cm⁻¹": 479}, "notes_on_the_results": {"notes": ["Optical vibrations at Γ in cm⁻¹, each with the element that has the largest share of its kinetic energy: 107 (×3, 47% O), 188 (×3, 57% Zr), 206 (×3, 100% O), 479 (×3, 99% O). In a polar crystal these are the transverse frequencies.", "Each element's frequency in cm⁻¹, if one of its atoms moved in every primitive cell, all in step, with the other atoms held, as a root mean square over sites and directions: Ba 88, Zr 148 and O 310. The root mean square of all the frequencies at Γ, with the three acoustic ones as zero, is 252 cm⁻¹."]}, "run_times": {"this_calculation": ["VASP, LAK forces in one displaced cell for Γ phonons, 8 runs (5 atoms, 108 k-points): 17 to 46 s each on 16 vCPUs, summing to 3.8 min."]}}